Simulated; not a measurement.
{"formula": "Ba(O2)2", "space_group": "P2_1/c", "property": "electronic permittivity and Born charges", "method": {"name": "HSE06 perturbation theory, with the ions held, on the structure from r²SCAN, in its magnetic order", "program": "dft", "known_error": "In our tests of HSE06 on 15 magnetic insulators, beside four in which it gave no value or didn't finish, the electronic permittivity was typically 6% from the measured one, and no crystal's mean error was much over 10%, except in two compounds of Eu, whose values were 20 and 51% too high."}, "notes": ["The indices and the reflectance, at normal incidence, hold well below the gap and above the vibrations, and the polarisability is by Clausius and Mossotti's relation. A single permittivity is a mean over directions, and the single index and the reflectance follow from the mean electronic permittivity. The principal indices are listed lowest first, and the birefringence is their spread.", "Tensors have x along a and y in the plane of a and b, and a Born tensor is that of the atom at its site's listed position, with a row for each direction of the field. An element's sites are numbered in the structure's order.", "The structure's stability wasn't tested in HSE06.", "The remaining notes are on the crystal's structure and ground state.", "Where the moments lie on non-metals, the gap in r²SCAN can be far narrower than a hybrid functional's.", "r²SCAN can choose the wrong magnetic order, or give one to a crystal that really has none."], "caution": "Some of these results are doubtful; see the notes after them.", "values": {"electronic_permittivity": 2.61, "refractive_index": 1.62, "principal_refractive_indices": [1.551, 1.568, 1.724], "birefringence": 0.173, "reflectance_below_the_gap": 0.055, "electronic_polarisability_Å3_per_formula_unit": 7.08, "electronic_permittivity_tensor": [[2.77, 0, -0.27], [0, 2.46, 0], [-0.27, 0, 2.61]], "born_charges_e": [{"site": "Ba", "mean": 2.77, "tensor": [[2.97, 0.3, 0.11], [0.16, 2.65, -0.33], [0.11, -0.24, 2.69]]}, {"site": "O1", "mean": -0.58, "tensor": [[-0.42, -0.06, -0.06], [-0.15, -0.95, -0.12], [-0.04, -0.14, -0.37]]}, {"site": "O2", "mean": -0.68, "tensor": [[-0.77, 0.01, -0.07], [-0.04, -0.46, -0.12], [-0.06, -0.21, -0.79]]}, {"site": "O3", "mean": -0.78, "tensor": [[-0.86, -0.07, 0.1], [0.02, -0.8, 0.16], [0.08, 0.14, -0.67]]}, {"site": "O4", "mean": -0.74, "tensor": [[-0.91, -0.05, -0.08], [-0.02, -0.45, -0.21], [-0.09, -0.21, -0.85]]}]}, "structure": {"cell": {"a": 4.229, "b": 10.236, "c": 8.099, "beta": 104.63}, "sites": [["Ba", "4e", 0.1848, 0.1618, 0.3193], ["O", "4e", 0.1315, 0.0728, 0.7303], ["O", "4e", 0.2267, 0.7081, 0.5076], ["O", "4e", 0.2945, 0.0129, 0.6326], ["O", "4e", 0.4209, 0.7122, 0.4024]], "relaxed_in": "r²SCAN", "starting_structure": "a calculated one from the Alexandria database"}, "ground_state": {"method": "r²SCAN", "program": "dft", "energy_above_hull_meV_per_atom": 57, "magnetic_order": "ferromagnetic", "kind_of_order_is_decided_in_this_method": false}, "notes_on_the_results": {"notes": ["Where the gap without exact exchange is narrow or closed, as it is here, HSE06's electronic permittivity can be far off.", "The remaining notes are on the crystal's structure and ground state.", "Started from a learned potential's guess instead, DFT relaxes the crystal into another form, with space group P2_1/c and 16.13 Å³ per atom, which is 14 meV per atom lower, and which the energy above the hull doesn't count."]}, "run_times": {"this_property": ["HSE06 single point (20 atoms, 36 k-points, spin-polarised): 68 s on 16 vCPUs (AMD EPYC).", "HSE06 DFPT permittivity and Born charges with their ground state (20 atoms, 36 k-points, spin-polarised): 73 min on 32 vCPUs (AMD EPYC).", "Together these used 39 vCPU-hours."]}}